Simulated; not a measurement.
{"formula": "Cs3SrPu2Br9", "space_group": "P-3m1", "property": "Bader charges", "method": {"name": "r²SCAN+U (U = 1 eV on Pu), with Bader's analysis of the density", "program": "our DFT code", "known_error": "In our tests on over 100 crystals, our DFT code's and VASP's mean charges of an element differed by 0.01 e in the median, and by about 0.3 e at most, in perchlorates, where our DFT code's match a calculation with all the electrons."}, "notes": ["A Bader charge is not an oxidation state: in a salt it's usually smaller, and in an alloy it also counts how the atoms share the space.", "Our own script averages the atoms' charges, and gives any maximum of the density on a bond between two like atoms of a non-metal or metalloid to those atoms.", "The values leave out spin–orbit coupling.", "The remaining notes are on the crystal's structure and ground state.", "In our tests, r²SCAN+U put plutonium's dihalides, Pu₂Cl₅ and Pu₂Br₅ 40 to 110 meV per atom below mixtures of the metal and the trihalide. That is doubtful, since a study of the phase diagram of Pu and PuCl₃ found no lower chloride (Los Alamos report LADC-5728).", "The ground state's two gaps alone don't show whether spin–orbit coupling has inverted the bands.", "With spin–orbit coupling a gap in r²SCAN+U is usually too narrow, unless the bands are inverted, so it needn't be nearer the real one than the gap without.", "r²SCAN+U can choose the wrong magnetic order, or give one to a crystal that really has none."], "caution": "The crystal's structure or ground state is in some doubt; see the notes after the results.", "structure": {"cell": {"a": 8.437, "c": 10.28}, "sites": [["Cs", "1a", 0, 0, 0], ["Cs", "2d", "1/3", "2/3", 0.3279], ["Sr", "1b", 0, 0, 0.5], ["Pu", "2d", "1/3", "2/3", 0.8336], ["Br", "3e", 0.5, 0, 0], ["Br", "6i", 0.166, 0.834, 0.6687]], "relaxed_in": "r²SCAN+U (U = 1 eV on Pu)", "starting_structure": "a calculated one from the Alexandria database"}, "values": {"mean_charges_e": {"Cs": 0.9, "Sr": 1.57, "Pu": 1.5, "Br": -0.81}, "mean_basin_volumes_Å3": {"Cs": 46.1, "Sr": 18.8, "Pu": 24.4, "Br": 46.0}}, "ground_state": {"method": "r²SCAN+U", "program": "our DFT code", "energy_above_hull_meV_per_atom": 11, "magnetic_order": "ferromagnetic", "kind_of_order_is_decided_in_this_method": false}, "notes_on_the_results": {"notes": ["The basins leave out 2% of the cell, where the density is under 0.001 electrons per bohr³.", "The remaining notes are on the crystal's structure and ground state.", "The lowest calculated mixture of competing phases rests on the fitted energy of Pu, with which that metal's compounds can be off by 1 eV for each of its atoms. Alloys and other metal-rich compounds of Pu are left out in r²SCAN+U, and one of them might lower the mixture.", "The ground state's moments on plutonium are the spins alone, without the orbital moments that spin–orbit coupling brings. The real moments on plutonium, and their order, may be quite different, or they may vanish.", "The magnetic order is undecided, since the lowest states are too close to rank with confidence.", "The gap depends on the order: in r²SCAN+U and on the same k-points, another state, with opposed spins and no net moment, has a gap that is 0.09 eV wider."]}, "run_times": {"this_property": ["Our DFT code, r²SCAN+U single point with Bader charges (15 atoms, 100 k-points, spin-polarised): 49 s on 16 vCPUs (Intel Xeon)."]}}